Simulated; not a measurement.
{"formula": "TaV3Ru4", "space_group": "R-3m", "property": "orbital make-up of the electronic states", "method": {"name": "r²SCAN, with Löwdin's projections of the states", "program": "our DFT code", "known_error": "In our tests on 61 crystals, our DFT code and VASP agreed within 0.05 eV on a centre and 1 point on a share nine times in ten, but another choice of orbitals often changes a share by 10 to 60% of itself, and typically moves a centre by 0.1 eV, or by 0.3 for an early metal's d and 0.7 for a metal's p."}, "notes": ["Our DFT code projects the states on free atoms' orbitals, made orthogonal by Löwdin's method, and our own script averages over energy, so counts and shares are approximate.", "A shell's centre is the mean energy of the middle 80% of its filled states, over all its element's atoms, and its marks are the means around their 10% and 90% points. Its count includes its share of the bonds, so a formally empty shell has one too.", "Energies are from the Fermi level, and states are counted down to −12 eV, or −17 for Ta 5d and V 3d. A shell may have gaps between its marks, so its centre is a mean and needn't be a level. Weight in a distant band can pull a mark far out, and the centre too.", "Densities of states are of both spins, and are converged to about 5%, except beside narrow peaks and in dips. Those at the Fermi level are averaged over about 0.1 eV, so beside a steep edge they take in its tail.", "The rest of the states lies in shells that aren't named, such as most elements' outer s, or in no orbital, as between the atoms. Most metals' empty p shells aren't projected on, so their neighbours' counts and shares take in part of that weight.", "These states are calculated without spin–orbit coupling, which would split Ta 5d.", "The remaining notes are on the crystal's structure and ground state.", "r²SCAN can give a metal moments that are too large, or that the real one lacks, and can choose the wrong order."], "structure": {"cell": {"a": 4.296, "c": 21.219}, "sites": [["Ta", "3a", 0, 0, 0], ["V", "3b", 0, 0, 0.5], ["V", "6c", 0, 0, 0.242], ["Ru", "6c", 0, 0, 0.1224], ["Ru", "6c", 0, 0, 0.3746]], "relaxed_in": "r²SCAN", "starting_structure": "a calculated one from the Alexandria database"}, "values": {"filled_shells": {"Ta 5d": {"electrons_per_atom": 3.8, "centre_eV": -3.82, "lower_mark_eV": -5.5, "upper_mark_eV": -1.5}, "V 3d": {"electrons_per_atom": 3.8, "centre_eV": -2.51, "lower_mark_eV": -4.9, "upper_mark_eV": -0.3}, "Ru 4d": {"electrons_per_atom": 7.3, "centre_eV": -3.5, "lower_mark_eV": -5.2, "upper_mark_eV": -1.6}}, "states_at_the_fermi_level_per_eV_per_atom": 0.8, "mean_states_per_eV_per_atom_in_ranges_from_the_fermi_level": {"−1.5 to 0 eV": 0.56, "−0.3 to 0 eV": 0.67, "0 to 0.3 eV": 0.93, "0 to 1.5 eV": 1.59}, "shares_at_the_fermi_level_percent": {"V 3d": 64, "Ru 4d": 27, "Ta 5d": 5, "the rest": 5}, "states_at_the_fermi_level_per_eV_per_atom_of_its_element": {"Ta 5d": 0.31, "V 3d": 1.36, "Ru 4d": 0.43}}, "ground_state": {"method": "r²SCAN", "program": "our DFT code", "energy_above_hull_meV_per_atom": 57, "magnetic_order": "ferromagnetic"}, "notes_on_the_results": {"notes": ["Within 1.5 eV of the Fermi level the density of states, per eV and atom and averaged over about 0.1 eV, is highest (2.07) at +0.60 eV. Within 1.5 eV of the Fermi level it is lowest (0.31) at −1.00 eV."]}, "run_times": {"this_property": ["Our DFT code, r²SCAN single point with density of states (8 atoms, 10×10×10 k-mesh, 18×18×18 k-mesh for the density of states, spin-polarised): 66 s on 16 vCPUs (AMD EPYC)."]}}